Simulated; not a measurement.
{"formula": "ScPd2Sn", "space_group": "Fm-3m", "property": "Bader charges", "method": {"name": "r²SCAN, with Bader's analysis of the density", "program": "our DFT code", "known_error": "In our tests on over 100 crystals, our DFT code's and VASP's mean charges of an element differed by 0.01 e in the median, and by about 0.3 e at most, in perchlorates, where our DFT code's match a calculation with all the electrons."}, "notes": ["A Bader charge is not an oxidation state: in a salt it's usually smaller, and in an alloy it also counts how the atoms share the space.", "Our own script averages the atoms' charges, and gives any maximum of the density on a bond between two like atoms of a non-metal or metalloid to those atoms.", "Electrons between the atoms, as in an electride, count as an atom's unless the density has a maximum there.", "The values leave out spin–orbit coupling."], "structure": {"cell": {"a": 6.539}, "sites": [["Sc", "4a", 0, 0, 0], ["Pd", "8c", 0.25, 0.25, 0.25], ["Sn", "4b", 0.5, 0.5, 0.5]], "relaxed_in": "r²SCAN", "starting_structure": "a measured one from the Crystallography Open Database"}, "values": {"mean_charges_e": {"Sc": 1.63, "Pd": -0.9, "Sn": 0.17}, "mean_basin_volumes_Å3": {"Sc": 10.5, "Pd": 20.0, "Sn": 19.4}}, "ground_state": {"method": "r²SCAN", "program": "our DFT code", "energy_above_hull_meV_per_atom": 0, "magnetic_order": "none"}, "run_times": {"this_property": ["Our DFT code, r²SCAN single point with Bader charges (4 atoms, 15×15×15 k-mesh): 6 s on 4 vCPUs (AMD EPYC)."]}}